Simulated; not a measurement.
{"formula": "HgCdSe2", "space_group": "R3m", "property": "orbital make-up of the electronic states", "method": {"name": "r²SCAN+rVV10, with Löwdin's projections of the states", "program": "our DFT code", "known_error": "In our tests on 61 crystals, our DFT code and VASP agreed within 0.05 eV on a centre and 1 point on a share nine times in ten, but another choice of orbitals often changes a share by 10 to 60% of itself, and typically moves a centre by 0.1 eV, or by 0.3 for an early metal's d and 0.7 for a metal's p."}, "notes": ["Our DFT code projects the states on free atoms' orbitals, made orthogonal by Löwdin's method, and our own script averages over energy, so counts and shares are approximate.", "A shell's centre is the mean energy of the middle 80% of its filled states, over all its element's atoms, and its marks are the means around their 10% and 90% points. Its count includes its share of the bonds, so a formally empty shell has one too.", "In our tests against measurement (in arXiv:1505.05245 and arXiv:2007.11150), r²SCAN put the d states of Zn and Cd 1.6 to 3.2 eV too high.", "Energies are from the Fermi level, and states are counted down to −17 eV. A shell may have gaps between its marks, so its centre is a mean and needn't be a level. Weight in a distant band can pull a mark far out, and the centre too.", "Densities of states are of both spins, and are converged to about 5%, except beside narrow peaks and in dips. Those at the Fermi level are averaged over about 0.1 eV, so beside a steep edge they take in its tail.", "The rest of the states lies in shells that aren't named, such as most elements' outer s, or in no orbital, as between the atoms. Most metals' empty p shells aren't projected on, so their neighbours' counts and shares take in part of that weight.", "These states are calculated without spin–orbit coupling, which would split Hg 5d and Se 4p."], "caution": "The crystal's structure or ground state is in some doubt; see the notes after the results.", "values": {"filled_shells": {"Hg 5d": {"electrons_per_atom": 10.0, "centre_eV": -6.51, "lower_mark_eV": -6.9, "upper_mark_eV": -5.3}, "Cd 4d": {"electrons_per_atom": 10.0, "centre_eV": -8.19, "lower_mark_eV": -8.4, "upper_mark_eV": -7.9}, "Se 4p": {"electrons_per_atom": 5.1, "centre_eV": -2.36, "lower_mark_eV": -5.6, "upper_mark_eV": -0.8}}, "states_at_the_fermi_level_per_eV_per_atom": 0.002, "mean_states_per_eV_per_atom_in_ranges_from_the_fermi_level": {"−1.5 to 0 eV": 0.61, "−0.3 to 0 eV": 0.13, "0 to 0.3 eV": 0.0, "0 to 1.5 eV": 0.014}, "shares_at_the_fermi_level_percent": {"Se 4p": 88, "Hg 5d": 8, "Cd 4d": 2, "the rest": 2}, "states_at_the_fermi_level_per_eV_per_atom_of_its_element": {"Hg 5d": 0.001, "Cd 4d": 0.0, "Se 4p": 0.003}}, "structure": {"cell": {"a": 4.334, "c": 21.164}, "sites": [["Hg", "3a", 0, 0, 0], ["Cd", "3a", 0, 0, 0.4992], ["Se", "3a", 0, 0, 0.1258], ["Se", "3a", 0, 0, 0.6243]], "relaxed_in": "r²SCAN+rVV10", "starting_structure": "a calculated one from the Alexandria database"}, "ground_state": {"method": "r²SCAN+rVV10", "program": "our DFT code", "energy_above_hull_meV_per_atom": 16, "magnetic_order": "none"}, "notes_on_the_results": {"notes": ["Within 1.5 eV of the Fermi level the density of states, per eV and atom and averaged over about 0.1 eV, is highest (1.02) at −1.40 eV. It stays above half of that from −2.73 to −0.73 eV, which reaches beyond those 1.5 eV. Unaveraged, it is under 0.002, as in a gap or a very light band, from about −0.02 to +0.38 eV.", "The remaining notes are on the crystal's structure and ground state.", "The ground state's bands, in r²SCAN+rVV10, touch or overlap only slightly, and that functional can close a real gap."]}, "run_times": {"this_property": ["Our DFT code, r²SCAN+rVV10 single point with density of states (4 atoms, 10×10×10 k-mesh, 18×18×18 k-mesh for the density of states): 24 s on 16 vCPUs (AMD EPYC)."]}}